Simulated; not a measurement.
{"molecule": "MoI2", "what": "How molybdenum diiodide ionises, takes up an electron and breaks into ions, in the gas", "formula": "I2Mo", "about": "Each species is calculated as one molecule in vacuum, in its lowest form found. Molecules are chosen to fill series, and some have never been made.", "series": ["The ions of MI2, in the gas", "The ions of MoX2, in the gas", "The ions of MoOₙI2, in the gas", "The ions of MoCl₂₋ₙIₙ, in the gas", "The ions of MoIₙ, in the gas", "Ions by the loss of I from MI2, in the gas", "Ions by the loss of X from MoX2, in the gas", "Ions by the loss of I from MoOₙI2, in the gas", "Ions by the loss of I from MoIₙ, in the gas"], "method": {"program": "PySCF 2.15.1, with density fitting. Our own code converges most of its orbitals, by direct minimisation, moves the atoms, and does some of its sums in a faster order.", "structures": "Relaxed in ωB97X-D3(BJ) and def2-TZVP (def2-SVP on C and H past 12 atoms), with core potentials beyond Kr, and with diffuse s and p functions for an anion. Differences of its forces gave the harmonic vibrations. Hirshfeld's charges and spins rest on spherical, spin-restricted Hartree–Fock atoms in their ground configurations, with fractional fillings.", "search": "A neutral's shapes, conformers and spins were searched with the learned potential OrbMol-v2, and then with DFT. Each ion was relaxed in its likely spins, first in def2-SVP, from the neutral's structure, from forms that the potential proposed and, with up to 8 atoms, from stretched and bent ones. It's the lowest form that any start reached, even if its bonds changed. Other isomers weren't searched for, and may lie lower.", "energies": "Differences of single points on those structures, with all electrons and scalar relativity (X2C), in x2c-TZVPPall with diffuse s, p and d functions (on H, x2c-TZVPall with a diffuse s). Each electronic state is the lowest found in ωB97X-D3(BJ), and the other methods start from it. Open shells are unrestricted, and so is a singlet where that was found to lower it. The main method is ωB97M-V, whose VV10 term is added after convergence, and B2GP-PLYP is a double hybrid. Each species has the spin that is lowest in ωB97M-V, unless all three other functionals put another lower. PBE0, and r²SCAN more so, tend to spread a hole or an extra electron too widely, which makes such ions too stable. An anion counts only if it holds its electron, in ωB97M-V and at its own structure, since the energy of one that doesn't depends on the basis.", "CCSD(T)": "On BHandHLYP's determinant of the same state, in x2c-QZVPPall with diffuse s to f functions (on H, x2c-TZVPPall with diffuse s and p). The empty orbitals are cut to the natural ones with fillings over about 10⁻⁴, and MP2 adds the rest. The valence is correlated, with the outer core of groups 1 to 12 and the filled d shell of groups 13 and 14. It isn't extrapolated to a complete basis.", "shared_terms": "Every method's value includes the same spin–orbit shift, from two-component X2C with Boettger's screening, in a split-valence basis, with 30% exact and 70% non-collinear Slater exchange, whose spin part is scaled where a transition metal's spin would otherwise change. In tests that scaling itself lowered a state by up to 0.14 eV (2% of an ionisation energy), and which states had it isn't recorded. The shift can also miss much of a degenerate level's lowering, which matters most in small radicals of heavy metals. Adiabatic values and thresholds are for 0 K, with the same unscaled zero-point energies. Vertical ones have none. An affinity is positive where the anion lies below the neutral.", "neutrals_whose_search_was_refined_in_PBE0-D3(BJ)_in_dft": ["MoI2", "MoI"]}, "checks_against_measurements": ["On 24 measured vertical ionisation energies of transition metals' compounds (d⁰ and d¹⁰ halides and oxides, metallocenes and two carbonyls), ωB97M-V is off by a mean of 0.22 eV (2.3%), which passes the limit of 5% that was set beforehand, as do its trends. It had no case like this one, so this counts as unchecked.", "On 23 measured adiabatic ionisation energies of transition metals' compounds (small oxides, carbonyls, Cp compounds and three monofluorides), ωB97M-V is off by a mean of 0.22 eV (2.9%), which passes the limit of 5% that was set beforehand, as do its trends. It had no case like this one, so this counts as unchecked.", "On 36 measured adiabatic electron affinities of transition metals' compounds (mostly oxides and carbonyls, with only two halides), ωB97M-V is off by a mean of 0.20 eV (9.8%), which passes the limit of 12% that was set beforehand, as do its trends. It had no case like this one, so this counts as unchecked.", "On 14 measured vertical detachment energies (two thirds of them of metal halides' closed-shell anions), ωB97M-V is off by a mean of 0.13 eV (2.7%), but that is too few to judge. It gave no value for 1 more. Its mean signed error is -2.0%, and its largest is 0.22 eV. Its differences between related molecules are 17% off, and 5 of the 5 that are clearly not zero have the right sign. The other methods' mean errors are PBE0-D3(BJ) 11.1% on 14, r²SCAN-D4 15.0% on 14, B2GP-PLYP-D3(BJ) 5.4% on 14, CCSD(T) 1.2% on 14.", "On 16 measured thresholds of dissociative ionisation (of halomethanes, three hydrides and three carbonyls), ωB97M-V is off by a mean of 0.25 eV (2.1%), which passes the limit of 3% that was set beforehand, as do its trends. It had no case like this one, so this counts as unchecked.", "Vertical affinities and the other thresholds have no check of their own."], "check_of_the_search": "120 of these molecules, of up to 25 atoms, were drawn at random and calculated again from other starts, with twice the search. Of 63 main-group ones, 59 kept their ionisation energies and adiabatic affinity within 0.05 eV (about 0.5% of an ionisation energy), and in 1 a value changed by over 0.2 eV or only one search found the ion. Of 57 with a transition metal, 54 kept their ionisation energies and adiabatic affinity within 0.05 eV (about 0.5% of an ionisation energy), and in none a value changed by over 0.2 eV or only one search found the ion.", "check_in_a_second_code": "Psi4 1.11 repeated ωB97M-V's single points for 56 small molecules drawn at random, from its own first guess and with no search for the electronic state. Of 99 adiabatic ionisation energies and affinities, 88 agree within 0.02 eV (about 0.2% of an ionisation energy, or 1% of an affinity), and 9 differ by over 0.1 eV. In 8 of those Psi4's total energies are the higher, as they would be if it stopped in a higher state. The median difference is 0.3 meV. ", "doubts": ["ωB97X-D3(BJ)'s bonds from iodine to heavy atoms are often 1 to 2% shorter than PBE0-D3(BJ)'s, and probably too short and stiff. We estimate that this lowers every method's vertical affinity and detachment energy by about 0.05 eV for each iodine, and by up to 0.3 eV (10 to 17%) in SnI4.", "Some of these results are doubtful; see the notes after them."], "ionisation": {"vertical_ionisation_energy": {"eV": {"ωB97M-V": 8.36, "PBE0-D3(BJ)": 8.13, "r²SCAN-D4": 7.96, "B2GP-PLYP-D3(BJ)": 7.98, "CCSD(T)": 8.05}, "agreement": "They agree on its sign, and span 0.40 eV (5% of ωB97M-V's).", "of_which_eV": {"spin–orbit": -0.09}}, "adiabatic_ionisation_energy": {"eV": {"ωB97M-V": 8.31, "PBE0-D3(BJ)": 8.12, "r²SCAN-D4": 7.99, "B2GP-PLYP-D3(BJ)": 7.94, "CCSD(T)": 8.06}, "agreement": "They agree on its sign, and span 0.37 eV (4% of ωB97M-V's).", "of_which_eV": {"zero-point": 0.01, "spin–orbit": -0.07}}, "the_ion's_relaxation_from_the_neutral's_structure_in_ωB97M-V_eV": -0.07, "the_orbital_that_is_emptied_in_ωB97M-V": {"percent_on": {"Mo 4d": 53, "I 5p": 46}, "rms_radius_Å": 2.1, "without_that_electron_it_is_a": "quartet"}}, "attachment": {"vertical_electron_affinity": {"eV": {"ωB97M-V": 2.21, "PBE0-D3(BJ)": 2.17, "r²SCAN-D4": 2.11, "B2GP-PLYP-D3(BJ)": 2.1, "CCSD(T)": 2.19}, "agreement": "They agree on its sign, and span 0.11 eV (5% of ωB97M-V's).", "of_which_eV": {"spin–orbit": -0.03}}, "adiabatic_electron_affinity": {"eV": {"ωB97M-V": 2.91, "PBE0-D3(BJ)": 2.86, "r²SCAN-D4": 2.79, "B2GP-PLYP-D3(BJ)": 2.8, "CCSD(T)": 2.92}, "agreement": "They agree on its sign, and span 0.13 eV (4% of ωB97M-V's).", "of_which_eV": {"zero-point": 0.0, "spin–orbit": -0.03}}, "anion's_vertical_detachment_energy": {"eV": {"ωB97M-V": 2.97, "PBE0-D3(BJ)": 2.88, "r²SCAN-D4": 2.79, "B2GP-PLYP-D3(BJ)": 2.85, "CCSD(T)": 2.9}, "agreement": "They agree on its sign, and span 0.18 eV (6% of ωB97M-V's).", "of_which_eV": {"spin–orbit": -0.19}}, "the_ion's_relaxation_from_the_neutral's_structure_in_ωB97M-V_eV": -0.69, "the_extra_electron's_orbital_in_the_relaxed_anion_in_ωB97M-V": {"percent_on": {"Mo 4d": 70, "I 5p": 29}, "rms_radius_Å": 2.0, "without_that_electron_it_is_a": "quintet"}}, "breaking": {"a_threshold_is": "The least energy that an electron has to bring, for two parts at rest in their lowest forms. An ion can appear later than that, since no barrier or rate of breaking is calculated, and attachment happens only at the molecule's resonances, which aren't calculated either. A negative threshold means that the step gives out energy. To break a bond into neutrals or an ion pair, an electron usually has to excite the molecule first, which can take several eV more than the energy given. Only the breaks that are listed were calculated, and another, such as one within a ligand or the loss of H2 or HX, may need less.", "breaks": [{"parts": [{"species": "MoI", "name": "molybdenum monoiodide", "spins": {"MoI": "sextet", "MoI⁺": "quintet", "MoI⁻": "septet"}, "in_ωB97M-V_eV": {"adiabatic ionisation energy": 7.85, "adiabatic electron affinity": 1.38}}, {"species": "I", "name": "iodine atom", "spins": {"I": "doublet", "I⁺": "triplet", "I⁻": "singlet"}, "in_ωB97M-V_eV": {"adiabatic ionisation energy": 10.32, "adiabatic electron affinity": 2.92}}], "thresholds": [{"bond dissociation energy at 0 K": "MoI2 → MoI + I", "eV": {"ωB97M-V": 2.46, "PBE0-D3(BJ)": 2.57, "r²SCAN-D4": 2.62, "B2GP-PLYP-D3(BJ)": 2.67, "CCSD(T)": 2.54}, "agreement": "They agree on its sign, and span 0.21 eV (9% of ωB97M-V's).", "of_which_eV": {"zero-point": -0.02, "spin–orbit": -0.27}}, {"dissociative ionisation": "e⁻ + MoI2 → MoI⁺ + I + 2 e⁻", "eV": {"ωB97M-V": 10.31, "PBE0-D3(BJ)": 10.41, "r²SCAN-D4": 10.45, "B2GP-PLYP-D3(BJ)": 10.42, "CCSD(T)": 10.32}, "agreement": "They agree on its sign, and span 0.14 eV (1% of ωB97M-V's).", "of_which_eV": {"zero-point": -0.02, "spin–orbit": -0.47}, "dissociation_energy_of_MoI2⁺_into_these_in_ωB97M-V_eV": 1.99}, {"dissociative ionisation": "e⁻ + MoI2 → MoI + I⁺ + 2 e⁻", "eV": {"ωB97M-V": 12.78, "PBE0-D3(BJ)": 12.94, "r²SCAN-D4": 13.0, "B2GP-PLYP-D3(BJ)": 12.94, "CCSD(T)": 12.79}, "agreement": "They agree on its sign, and span 0.22 eV (2% of ωB97M-V's).", "of_which_eV": {"zero-point": -0.02, "spin–orbit": -0.48}, "dissociation_energy_of_MoI2⁺_into_these_in_ωB97M-V_eV": 4.47}, {"dissociative attachment": "e⁻ + MoI2 → MoI⁻ + I", "eV": {"ωB97M-V": 1.07, "PBE0-D3(BJ)": 1.17, "r²SCAN-D4": 1.17, "B2GP-PLYP-D3(BJ)": 1.34, "CCSD(T)": 1.05}, "agreement": "They agree on its sign, and span 0.29 eV (27% of ωB97M-V's).", "of_which_eV": {"zero-point": -0.02, "spin–orbit": -0.26}, "dissociation_energy_of_MoI2⁻_into_these_in_ωB97M-V_eV": 3.98}, {"dissociative attachment": "e⁻ + MoI2 → MoI + I⁻", "eV": {"ωB97M-V": -0.47, "PBE0-D3(BJ)": -0.39, "r²SCAN-D4": -0.38, "B2GP-PLYP-D3(BJ)": -0.25, "CCSD(T)": -0.4}, "agreement": "They agree on its sign, and span 0.22 eV (47% of ωB97M-V's).", "of_which_eV": {"zero-point": -0.02, "spin–orbit": 0.04}, "dissociation_energy_of_MoI2⁻_into_these_in_ωB97M-V_eV": 2.44}, {"ion pair": "e⁻ + MoI2 → MoI⁺ + I⁻ + e⁻", "eV": {"ωB97M-V": 7.38, "PBE0-D3(BJ)": 7.44, "r²SCAN-D4": 7.45, "B2GP-PLYP-D3(BJ)": 7.51, "CCSD(T)": 7.38}, "agreement": "They agree on its sign, and span 0.13 eV (2% of ωB97M-V's).", "of_which_eV": {"zero-point": -0.02, "spin–orbit": -0.17}}]}], "notes": ["In ωB97M-V the lowest dissociative ionisation here is e⁻ + MoI2 → MoI⁺ + I + 2 e⁻, at 10.31 eV. It's the lowest in the other methods too.", "In ωB97M-V the lowest dissociative attachment here is e⁻ + MoI2 → MoI + I⁻, at -0.47 eV. It's the lowest in the other methods too."]}, "structures": [{"species": "MoI2", "spin": "quintet", "⟨S²⟩_in_ωB97M-V": 6.03, "in_ωB97X-D3(BJ)": {"parts": [{"part": "Mo", "count": 1, "Hirshfeld_charge_e": 0.39, "Hirshfeld_spin": 3.75}, {"part": "I", "count": 2, "distances_Å": {"Mo–I": 2.576}, "Hirshfeld_charge_e": -0.19, "Hirshfeld_spin": 0.12}], "angles_degrees": {"I–Mo–I": [126]}, "zero_point_energy_eV": 0.033, "harmonic_wavenumbers_cm⁻¹": "36 210 282", "atoms_Å": "Mo 0.000 0.000 0.000; I 2.462 -0.017 0.758; I -1.099 1.730 -1.561"}}, {"species": "MoI2⁺", "spin": "quartet", "⟨S²⟩_in_ωB97M-V": 3.83, "spins_relaxed": ["doublet", "quartet", "sextet"], "starts_relaxed": {"by the learned potential": 54, "by DFT": 21}, "in_ωB97X-D3(BJ)": {"parts": [{"part": "Mo", "count": 1, "Hirshfeld_charge_e": 0.68, "Hirshfeld_spin": 2.96}, {"part": "I", "count": 2, "distances_Å": {"Mo–I": 2.474}, "Hirshfeld_charge_e": 0.16, "Hirshfeld_spin": 0.02}], "angles_degrees": {"I–Mo–I": [121]}, "zero_point_energy_eV": 0.039, "harmonic_wavenumbers_cm⁻¹": "42 256 327", "atoms_Å": "Mo 0.000 0.000 0.000; I -0.178 -2.099 1.297; I -1.616 1.846 0.318"}}, {"species": "MoI2⁻", "spin": "sextet", "⟨S²⟩_in_ωB97M-V": 8.76, "spins_relaxed": ["doublet", "quartet", "sextet"], "starts_relaxed": {"by the learned potential": 54, "by DFT": 11}, "in_ωB97X-D3(BJ)": {"parts": [{"part": "Mo", "count": 1, "Hirshfeld_charge_e": -0.01, "Hirshfeld_spin": 4.66}, {"part": "I", "count": 2, "distances_Å": {"Mo–I": 2.72}, "Hirshfeld_charge_e": -0.49, "Hirshfeld_spin": 0.17}], "angles_degrees": {"I–Mo–I": [180]}, "zero_point_energy_eV": 0.028, "harmonic_wavenumbers_cm⁻¹": "41 43 133 232", "atoms_Å": "Mo 0.000 0.000 0.000; I 2.090 -0.988 1.432; I -2.089 1.002 -1.424"}}], "notes_on_the_results": {"doubts": ["The spin–orbit shift, which is only rough for a transition metal's ions, is 0.48 eV for e⁻ + MoI2 → MoI + I⁺ + 2 e⁻ (and over 0.3 eV for 1 more threshold)."]}, "run_times": ["ωB97X-D3(BJ) relaxations of a neutral species, with its vibrations, and its single points in four functionals and with spin–orbit coupling, and its ions at that structure, its Hartree–Fock orbitals and its dipole in small fields, in PySCF, 3 runs (1 to 3 atoms): 43 to 843 s each on 4 vCPUs (AMD EPYC, Intel Xeon).", "CCSD(T) in a quadruple-zeta basis, in PySCF, 9 runs (2 to 3 atoms): 136 to 554 s each on 8 vCPUs (AMD EPYC, Intel Xeon).", "search over the ions' shapes, conformers and spins, with the learned potential OrbMol-v2 (3 atoms): 25 s on 4 vCPUs (Intel Xeon).", "ωB97X-D3(BJ) relaxations of a cation, with its vibrations, and its single points in four functionals and with spin–orbit coupling, in PySCF, 3 runs (1 to 3 atoms): 61 to 900 s each on 4 vCPUs (AMD EPYC, Intel Xeon).", "ωB97X-D3(BJ) relaxations of an anion, with its vibrations, and its single points in four functionals and with spin–orbit coupling, in PySCF, 3 runs (1 to 3 atoms): 39 to 747 s each on 4 vCPUs (AMD EPYC, Intel Xeon).", "CCSD(T) in a quadruple-zeta basis, in PySCF, 3 runs (1 atoms): 11 to 45 s each on 4 vCPUs (AMD EPYC)."]}